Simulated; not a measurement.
{"film": "amorphous In–Ga–Zn oxide (In:Ga:Zn = 5:1:6)", "defect": "one H in an oxygen vacancy", "method": "Plane-wave PAW DFT in VASP 6.6.1, with the potentials In_d, Ga_d_GW, Zn, O and H, at 450 eV, in a periodic amorphous cell of about 72 metal atoms, made self-consistent at the one k-point (¼, ¼, ¼). Each run begins with a rough one in PBEsol, which in a charged cell gives a BRMIX warning, as it starts from neutral atoms. Every run is a single point at a structure that r²SCAN relaxed in our DFT code, in a cell that a learned potential had quenched. A defect's structure is a minimum from a search about one site. It needn't be the lowest there, nor its charge the stable one. The cell has one defect for about 100 O, and a uniform background cancels any charge. Its O are matched to the perfect film's by the least movement, which also names any vacant site, and a distance from the defect is from the nearest of that site and its H. r²SCAN and LAK are meta-GGAs, and HSE06 is a screened hybrid. A quadrupole coupling, as NMR sees it, is C_Q = eQV_zz/h, where V_zz is the largest principal value in size of the electric field gradient at the nucleus, with the atoms at rest and no spin. η is that tensor's asymmetry, from 0 to 1, and near 1 the sign of C_Q means little. Q is 2.85783 for ²H, −25.58 for ¹⁷O, 772 for ¹¹⁵In, 107 for ⁷¹Ga and 122 for ⁶⁷Zn, in mb (Pyykkö, Mol. Phys. 116, 1328, 2018), the last good to 8%. The cores are frozen, so their polarisation is left out. The atoms described are any H, any hydroxyl's O, the nearest metal to any H on metal and, where electrons are trapped, the nearby metal or pair of metals whose spheres gain most s electrons in r²SCAN. Beside an H, those must also match the metals that hold the electrons in our DFT code. If that leaves no O or no metal, the most changed one is added, which is that within 4 Å whose 1s level the defect moves most, up or down. In, Ga and Zn count as bonded to O within 2.65, 2.35 and 2.5 Å, and to H within 2.45, 2.2 and 2.25, and H to O within 1.3.", "film's_making": "The film is modelled by 7 cubic, periodic and stoichiometric cells of 162 atoms, with no surface and no hydrogen of their own. A learned potential cooled each from a melt, at 10 K/ps from 1,900 to 700 K, at no pressure. 1 more of this film's cells was dropped for beginning to crystallise. r²SCAN relaxed the cells to zero pressure, though a cube keeps a shear stress of about 1 GPa, and aged them: it put a vacancy (neutral, and +2) or a proton at each O, or a hydride beside each metal atom, relaxed, undid that and relaxed again, and kept any form that was over 0.04 eV lower with no O–O or metal–metal bond. A wider search can still find lower ones. A sputtered or ALD film isn't made so, and its structure may differ.", "known_errors": "Against PySCF's r²SCAN with all electrons in 11 small molecules, the gradients at In, Ga and Zn were on average 10 to 12% too small with the usual potentials, and 2 to 4% with semicore ones, which free the next s and p shells. With either they were about 4% too small at O, and 3% too large at H. In four cells of amorphous InGaZnO₄, semicore potentials raised In's by 10%, Ga's by 9% and Zn's by 4%. No value here is corrected for that. In five defects' cells with the usual potentials, a cutoff of 600 eV or four k-points moved an element's in r²SCAN by under 1% on average. No larger cell was tried, and no second code has repeated a film.", "lab_check": "Against seven measured couplings of Zn, Ga and O in crystalline oxides and hydroxides, r²SCAN's median miss was 20%, which misses our bar of 15%, LAK's 20% and HSE06's 18%. r²SCAN's were 20 to 26% too small at three Ga, 43% at the one Zn, and up to 17% too large at three O. With semicore potentials, which we tried afterwards, its median miss was 18%. We found none at In or H, or in a film.", "series": "Quadrupole couplings: single H atoms in oxygen vacancies in amorphous In–Ga–Zn oxide (In:Ga:Zn = 5:1:6)", "cell": {"name": "cell 7, site 121", "atoms_with_no_defect": "In30 Ga6 Zn36 O90", "side_Å": 12.73, "film's_density_g/cm³": 6.14}, "charge": "−1", "hydrogen_is": "H on metal", "metals_about_the_vacant_site_in_the_perfect_film": "In2Ga", "atoms_within_4_Å_of_the_defect_or_described_below,_by_their_numbers_in_this_cell,_xyz_in_Å": "the vacant site: 0.86 -0.42 1.47; H 161: 0.00 0.00 0.00; Ga 32: 1.80 -0.03 0.25; In 9: 1.29 0.27 2.96; In 1: -1.32 -1.08 0.79; O 113: -0.03 -2.57 -0.17; O 119: 1.90 1.74 -0.34; O 95: -2.10 -0.20 -1.61; O 82: 2.04 -0.94 -1.44; O 75: -1.89 0.71 1.81; O 156: -1.15 -2.11 2.71; O 83: 3.14 -0.69 3.43; O 135: 3.84 -0.31 0.66; O 120: 0.92 2.38 2.83; Zn 68: 0.37 -2.36 -2.07; In 13: 0.40 2.91 -1.24; O 103: 0.43 1.55 -2.82; Zn 63: 3.83 -1.81 1.99; Zn 56: -2.20 2.35 0.85; O 79: 0.78 -0.59 4.91; O 142: -1.73 2.91 -1.01; In 18: -1.01 0.28 -3.40; O 136: 3.14 -3.09 0.55; Zn 64: -0.91 -1.39 4.52; In 4: 2.39 0.87 -2.66; In 17: 1.22 -4.02 0.59; Zn 61: -3.11 1.51 -1.52; O 108: -2.78 -2.60 0.17; Zn 43: 4.42 1.12 1.80; Zn 62: -2.97 -1.95 -1.68", "about_this_form": ["A wider search in r²SCAN has since found a lower form at this site and charge.", "In r²SCAN this form's highest filled level lies over the conduction edge or within 0.3 eV of it, so in a larger cell the band may take its electrons.", "The perfect film here is a lower form of the cell, to which the search for this defect led.", "Its H is bonded as at charge +1, and metals nearby trap the two further electrons. Except in Ga-rich films with no In, such forms nearly always lie over their site's form at +1 in HSE06, even with the Fermi level at the conduction edge."], "nuclei": [{"nucleus": "²H of atom 161", "is": "an H on metal", "neighbours_(and_how_many_O_each_metal_has)": "Ga at 1.82 Å (3 O), In at 1.88 Å (4 O); nearest O at 2.58 and 2.60 Å", "C_Q_MHz": {"r²SCAN": 0.053, "LAK": 0.055, "HSE06": 0.055}, "η": {"r²SCAN": 0.28, "LAK": 0.28, "HSE06": 0.3}}, {"nucleus": "¹⁷O of atom 135", "is": "the most changed O within 4 Å", "neighbours_(and_how_many_O_each_metal_has)": "Zn at 1.92 Å (4 O), Zn at 1.96 Å (4 O), Zn at 2.01 Å (4 O), Ga at 2.10 Å (3 O)", "from_the_defect_Å": 3.09, "in_the_perfect_film": "Zn at 1.92 Å (4 O), Ga at 1.92 Å (4 O), Zn at 1.99 Å (4 O), Zn at 2.03 Å (4 O)", "moved_from_there_Å": 0.02, "in_the_perfect_film_in_r²SCAN": {"C_Q_MHz": 2.07, "η": 0.55}, "C_Q_MHz": {"r²SCAN": 1.8, "LAK": 1.75, "HSE06": 1.77}, "η": {"r²SCAN": 0.62, "LAK": 0.58, "HSE06": 0.52}}, {"nucleus": "⁷¹Ga of atom 32", "is": "a metal with a share of the trapped electrons", "neighbours": "O at 1.87, 1.93 and 2.10 Å; H at 1.82 Å; nearest metal In at 2.77 Å", "from_the_defect_Å": 1.59, "in_the_perfect_film": "O at 1.82, 1.85, 1.87 and 1.92 Å; nearest metal In at 3.03 Å", "moved_from_there_Å": 0.27, "s_electrons_gained_in_r²SCAN": 0.05, "in_the_perfect_film_in_r²SCAN": {"C_Q_MHz": -16.4, "η": 0.8}, "C_Q_MHz": {"r²SCAN": -10.8, "LAK": -12.3, "HSE06": -11.7}, "η": {"r²SCAN": 0.58, "LAK": 0.49, "HSE06": 0.57}}, {"nucleus": "¹¹⁵In of atom 9", "is": "a metal with a share of the trapped electrons", "neighbours": "O at 2.14, 2.15 and 2.20 Å; nearest metal Ga at 2.77 Å", "from_the_defect_Å": 1.7, "in_the_perfect_film": "O at 2.05, 2.09, 2.13, 2.14 and 2.48 Å; nearest metal Zn at 3.02 Å", "moved_from_there_Å": 0.45, "s_electrons_gained_in_r²SCAN": 0.17, "in_the_perfect_film_in_r²SCAN": {"C_Q_MHz": 276, "η": 0.95}, "C_Q_MHz": {"r²SCAN": 308, "LAK": 309, "HSE06": 325}, "η": {"r²SCAN": 0.48, "LAK": 0.48, "HSE06": 0.51}}], "other_atoms_within_4_Å": {"columns": "the atom (and its neighbours), its distance from the defect in Å, C_Q in MHz in the perfect film in r²SCAN, the same here in r²SCAN, LAK and HSE06, and η here in r²SCAN", "rows": ["In 1 (4 O and 1 H, was 5 O) 1.88 -189 251 250 264 0.41", "O 113 (In3Zn) 2.58 3.87 3.61 3.43 3.64 0.44", "O 119 (In3Ga) 2.61 -4.21 -3.53 -3.36 -3.67 0.78", "O 95 (InZn2) 2.65 2.44 3.86 3.71 4.08 0.54", "O 82 (In2GaZn) 2.67 3.01 3.06 2.91 3.20 0.34", "O 75 (In2Zn) 2.71 4.74 4.19 3.86 4.38 0.47", "O 156 (InGaZn) 2.90 4.54 4.64 4.27 4.93 0.68", "O 83 (InZn3) 3.01 3.42 2.69 2.68 2.91 0.14", "O 120 (In2Zn) 3.12 6.40 6.02 5.56 6.31 0.52", "Zn 68 (5 O) 3.16 -23.1 -25.8 -26.3 -26.7 0.76", "In 13 (6 O) 3.19 -197 -199 -198 -210 0.86", "O 103 (In3) 3.25 4.27 4.37 3.98 4.65 0.42", "Zn 63 (4 O) 3.32 30.2 29.4 30.0 30.0 0.24", "Zn 56 (4 O) 3.32 22.2 23.1 23.6 23.5 0.54", "O 79 (InZn3) 3.45 2.88 -3.21 -3.03 -3.28 0.77", "O 142 (In2Zn2) 3.54 2.71 2.73 2.56 2.90 0.36", "In 18 (5 O) 3.56 -279 -277 -275 -291 0.96", "O 136 (In2Zn2) 3.63 4.36 4.34 4.16 4.51 0.47", "Zn 64 (4 O) 3.65 20.4 18.3 18.7 18.8 0.71", "In 4 (6 O) 3.68 -224 -206 -204 -214 0.59", "In 17 (5 O) 3.72 372 403 400 425 0.90", "Zn 61 (4 O) 3.77 20.9 20.8 21.2 21.1 0.46", "O 108 (In3Zn) 3.81 1.58 1.83 1.73 1.99 0.32", "Zn 43 (4 O) 3.89 -21.9 -23.5 -23.9 -24.8 0.29", "Zn 62 (4 O) 3.93 41.7 25.8 26.2 26.4 0.82"]}, "run_times": ["r²SCAN ground state, with core levels and field gradients, in VASP, 2 runs (162 atoms): 640 to 1,005 s each on 16 vCPUs (AMD EPYC).", "LAK ground state, with core levels and field gradients, in VASP (162 atoms): 436 s on 16 vCPUs (AMD EPYC).", "HSE06 ground state, with core levels and field gradients, in VASP (162 atoms): 1,882 s on 16 vCPUs (Intel Xeon)."]}